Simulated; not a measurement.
{"film": "amorphous Ga–Zn oxide (Ga:Zn = 2:1)", "defect": "an oxygen vacancy", "method": "Plane-wave PAW DFT in VASP 6.6.1, with the potentials In_d, Ga_d_GW, Zn, O and H, at 450 eV, in a periodic amorphous cell of about 72 metal atoms, made self-consistent at the one k-point (¼, ¼, ¼). Each run begins with a rough one in PBEsol, which in a charged cell gives a BRMIX warning, as it starts from neutral atoms. Every run is a single point at a structure that r²SCAN relaxed in our DFT code, in a cell that a learned potential had quenched. A defect's structure is a minimum from a search about one site. It needn't be the lowest there, nor its charge the stable one. The cell has one defect for about 100 O, and a uniform background cancels any charge. Its O are matched to the perfect film's by the least movement, which also names any vacant site, and a distance from the defect is from the nearest of that site and its H. The O K edge is the absorption of X-rays by one O's 1s electron, in the dipole approximation, as the mean of three polarisations. The cell is made self-consistent, without spin, with a whole 1s electron or half of one taken from that O and from the cell, in the meta-GGA r²SCAN or LAK. With that density held, the empty levels are found at four special k-points. A line's energy is its level, plus the cost in total energy of the whole hole in the same functional, plus one constant for each method, which puts crystalline ZnO's highest peak at 537.6 eV, the median of seven published spectra, which span 1.1 eV. Lines are Gaussians, 1 eV wide at half height, and there are no vibrations or excitations of a second electron. Everything is for 528 to 548 eV. The edge is where the cross-section first reaches 0.25 Mb, the mean energy is weighted by it, and a peak is a maximum that stands out by 3% of the highest. An initial-state shift is the depth of r²SCAN's 1s level with no hole, less the mean in the perfect cell. For that, the levels of the half of the atoms that lie furthest from the defect are aligned with the perfect cell's. The O is the hydroxyl's, or at a vacancy the one within 4 Å whose level the vacancy changes most, up or down. It's compared with the O at the same site of the perfect film. A film's spectrum would be the mean over all its O. The initial-state shifts aren't corrected for the charged defect's periodic images or background. In, Ga and Zn count as bonded to O within 2.65, 2.35 and 2.5 Å, and to H within 2.45, 2.2 and 2.25, and H to O within 1.3.", "film's_making": "The film is modelled by 8 cubic, periodic and stoichiometric cells of 168 atoms, with no surface and no hydrogen of their own. A learned potential cooled each from a melt, at 10 K/ps from 1,900 to 700 K, at no pressure. r²SCAN relaxed the cells to zero pressure, though a cube keeps a shear stress of about 1 GPa, and aged them: it put a vacancy (neutral, and +2) or a proton at each O, or a hydride beside each metal atom, relaxed, undid that and relaxed again, and kept any form that was over 0.04 eV lower with no O–O or metal–metal bond. A wider search can still find lower ones. A sputtered or ALD film isn't made so, and its structure may differ.", "known_errors": "At three sites in r²SCAN with a whole hole, a 3×3×3 mesh in place of the four k-points changed the cross-section by 1% on average, and moved the edge and peaks by at most 0.1 eV, though a faint peak can come or go. No larger cell was tried, and no second code has repeated a spectrum.", "lab_check": "Six measured peaks of crystalline β-Ga₂O₃, In₂O₃ and Mg(OH)₂ were compared with our nearest ones. On the scale that we had fixed beforehand, from the highest peaks of ZnO and MgO, r²SCAN's with a whole hole were 1.0 eV off on average, or 30% of the peaks' spacing, which misses our bar of 15%. That matched different peaks of MgO, so after seeing the spectra we set the scale here on ZnO alone. On it the miss is 0.5 eV (15%) with a whole hole in either functional, which is no fresh test. Half a hole does as well on the oxides, but gives no separate first peak in the hydroxide. The heights weren't checked, and we found no measured spectrum of a film like these or of a defect.", "series": "O K edges: oxygen vacancies in amorphous Ga–Zn oxide (Ga:Zn = 2:1)", "cell": {"name": "cell 5, site 118", "atoms_with_no_defect": "Ga48 Zn24 O96", "side_Å": 12.79, "film's_density_g/cm³": 5.08}, "charge": "+2", "metals_about_the_vacant_site_in_the_perfect_film": "Ga2Zn2", "atoms_within_4_Å_of_the_defect_or_described_below,_by_their_numbers_in_this_cell,_xyz_in_Å": "the vacant site: 0.00 0.00 0.00; Ga 29: -1.91 -0.43 -0.91; O 108: 1.24 0.90 -1.71; Zn 54: 1.10 2.08 -0.30; O 96: -2.21 0.36 0.79; Ga 33: -1.05 -0.38 2.18; O 83: -0.82 -2.04 1.46; O 109: -0.85 -0.74 -2.40; Zn 53: 2.29 -0.64 -1.28; Zn 71: 0.92 -2.54 0.73; O 99: -0.14 1.04 2.75; O 118: 1.41 -2.31 -1.17; O 147: 1.87 -1.32 1.98; O 156: 2.32 1.56 1.26; Ga 1: 0.13 0.65 -3.16; O 153: -2.54 -2.08 -0.47; O 106: 0.28 3.22 1.06; Ga 19: 3.16 -0.07 1.53; O 144: -3.16 0.74 -1.77; Ga 3: 1.22 2.43 2.59; O 146: 3.81 -0.35 -0.19; O 133: -1.69 3.39 -1.01", "about_this_form": ["The perfect film here is a lower form of the cell, to which the search for this defect led."], "O": "atom 96", "is": "the most changed O within 4 Å", "neighbours_(and_how_many_O_each_metal_has)": "Ga at 1.90 Å (4 O), Ga at 1.90 Å (4 O), Ga at 1.95 Å (4 O)", "from_the_defect_Å": 2.37, "in_the_perfect_film": "Ga at 1.80 Å (4 O), Ga at 1.87 Å (4 O), Ga at 2.07 Å (5 O)", "moved_from_there_Å": 0.2, "initial-state_shift_in_r²SCAN_eV": 0.69, "of_which_the_change_from_the_perfect_film_eV": 1.13, "absorption_in_the_perfect_film": {"cross-section_in_Mb_at_every_0.5_eV_from_528_eV": {"r²SCAN, whole hole": "0.00 0.00 0.00 0.00 0.00 0.00 0.01 0.06 0.14 0.32 0.59 0.81 0.88 0.85 0.75 0.70 0.77 0.83 0.76 0.78 0.87 0.90 0.95 0.88 0.72 0.61 0.56 0.51 0.47 0.42 0.35 0.30 0.27 0.25 0.25 0.27 0.28 0.31 0.36 0.42 0.45", "r²SCAN, half a hole": "0.00 0.00 0.00 0.00 0.00 0.01 0.03 0.06 0.14 0.27 0.45 0.61 0.74 0.81 0.81 0.80 0.84 0.82 0.78 0.83 0.93 1.02 1.12 1.12 1.00 0.93 0.84 0.75 0.66 0.55 0.45 0.39 0.34 0.31 0.30 0.30 0.32 0.37 0.42 0.45 0.48", "LAK, whole hole": "0.00 0.00 0.00 0.00 0.00 0.00 0.02 0.07 0.16 0.35 0.61 0.81 0.87 0.82 0.72 0.71 0.79 0.77 0.70 0.77 0.86 0.87 0.87 0.80 0.66 0.58 0.55 0.50 0.46 0.42 0.34 0.30 0.27 0.25 0.25 0.26 0.27 0.31 0.37 0.42 0.44"}, "peaks_in_eV_(and_Mb)": {"r²SCAN, whole hole": "534.1 (0.88), 536.4 (0.83), 539.0 (0.95)", "r²SCAN, half a hole": "536.1 (0.85), 539.2 (1.14)", "LAK, whole hole": "534.0 (0.87), 536.1 (0.80), 538.9 (0.87)"}, "edge_eV": {"r²SCAN, whole hole": 532.34, "r²SCAN, half a hole": 532.42, "LAK, whole hole": 532.27}, "mean_energy_eV": {"r²SCAN, whole hole": 538.74, "r²SCAN, half a hole": 539.18, "LAK, whole hole": 538.71}}, "absorption_with_the_defect": {"cross-section_in_Mb_at_every_0.5_eV_from_528_eV": {"r²SCAN, whole hole": "0.00 0.00 0.00 0.00 0.00 0.00 0.01 0.04 0.13 0.34 0.86 1.28 1.23 1.05 0.88 0.67 0.56 0.59 0.62 0.57 0.57 0.68 0.68 0.62 0.64 0.71 0.71 0.59 0.52 0.48 0.43 0.40 0.41 0.40 0.36 0.35 0.34 0.36 0.39 0.41 0.40", "r²SCAN, half a hole": "0.00 0.00 0.00 0.00 0.00 0.00 0.01 0.05 0.13 0.29 0.60 0.95 1.12 1.22 1.15 0.93 0.81 0.79 0.69 0.59 0.66 0.74 0.73 0.74 0.82 0.88 0.83 0.76 0.70 0.63 0.57 0.55 0.53 0.46 0.42 0.40 0.41 0.43 0.47 0.47 0.45", "LAK, whole hole": "0.00 0.00 0.00 0.00 0.00 0.00 0.01 0.07 0.16 0.43 0.96 1.25 1.15 0.98 0.82 0.63 0.56 0.59 0.60 0.54 0.55 0.66 0.65 0.59 0.60 0.68 0.67 0.56 0.50 0.46 0.43 0.41 0.40 0.39 0.36 0.35 0.34 0.35 0.38 0.41 0.40"}, "peaks_in_eV_(and_Mb)": {"r²SCAN, whole hole": "533.6 (1.30), 536.9 (0.62), 538.7 (0.70), 540.7 (0.73)", "r²SCAN, half a hole": "534.6 (1.22), 540.5 (0.88)", "LAK, whole hole": "533.5 (1.25), 536.8 (0.60), 538.7 (0.68), 540.7 (0.69)"}, "edge_eV": {"r²SCAN, whole hole": 532.35, "r²SCAN, half a hole": 532.41, "LAK, whole hole": 532.24}, "mean_energy_eV": {"r²SCAN, whole hole": 538.76, "r²SCAN, half a hole": 539.12, "LAK, whole hole": 538.71}}, "change_from_the_perfect_film_eV": {"edge": {"r²SCAN, whole hole": 0.01, "r²SCAN, half a hole": -0.01, "LAK, whole hole": -0.03}, "mean energy": {"r²SCAN, whole hole": 0.02, "r²SCAN, half a hole": -0.06, "LAK, whole hole": -0.01}}, "run_times": ["r²SCAN ground state, with core levels and field gradients, in VASP, 2 runs (167 to 168 atoms): 728 to 752 s each on 16 vCPUs (AMD EPYC, Intel Xeon).", "r²SCAN single point with a core hole, and its absorption at that density, in VASP, 2 runs (167 to 168 atoms): 1,354 to 1,525 s each on 16 vCPUs (AMD EPYC, Intel Xeon).", "r²SCAN single point with half a core hole, and its absorption at that density, in VASP, 2 runs (167 to 168 atoms): 1,277 to 1,583 s each on 16 vCPUs (Intel Xeon).", "LAK single point with a core hole, and its absorption at that density, in VASP, 2 runs (167 to 168 atoms): 2,159 to 2,691 s each on 16 vCPUs (AMD EPYC).", "LAK ground state, with core levels and field gradients, in VASP, 2 runs (167 to 168 atoms): 388 to 1,524 s each on 16 vCPUs (AMD EPYC, Intel Xeon)."]}